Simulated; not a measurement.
{"formula": "NaPd2Ge2", "space_group": "I4/mmm", "property": "electric field gradients and quadrupole couplings", "method": {"name": "r²SCAN", "program": "our DFT code", "known_error": "In our tests on 74 crystals, 83 quadrupole couplings of various elements lay typically 10% from the measured ones, and within 25% four times in five, though small ones can be far off."}, "notes": ["The gradients are for atoms at rest. Vzz is the tensor's principal value of largest size. A coupling is the size of eQVzz/h, for the isotope's tabulated quadrupole moment Q (Stone, IAEA, INDC(NDS)-0833, 2021).", "The gradient at Pd is what is left of large parts that cancel. In our repeats of gradients over 0.3 × 10²¹ V/m² that passed our other checks, our DFT code's and VASP's sizes differed by over a quarter at 3 of 36 sites of Pd and 12 of 55 of Pt."], "caution": "Some of these results are doubtful; see the notes after them.", "structure": {"cell": {"a": 4.278, "c": 10.092}, "sites": [["Na", "2a", 0, 0, 0], ["Pd", "4d", 0, 0.5, 0.25], ["Ge", "4e", 0, 0, 0.3763]], "relaxed_in": "r²SCAN", "starting_structure": "a calculated one from the Alexandria database"}, "values": {"sites": {"Na": {"Vzz_1e21_V_per_m2": -0.27, "asymmetry": 0.0, "Vzz_axis": "along c", "isotope": "23Na", "quadrupole_coupling_size_MHz": 0.686, "highest_NQR_line_MHz": 0.343}, "Pd": {"Vzz_1e21_V_per_m2": 2.6, "asymmetry": 0.0, "isotope": "105Pd", "quadrupole_coupling_size_MHz": 41.4, "highest_NQR_line_MHz": 12.4}, "Ge": {"Vzz_1e21_V_per_m2": 1.04, "asymmetry": 0.0, "isotope": "73Ge", "quadrupole_coupling_size_MHz": 4.91, "highest_NQR_line_MHz": 0.818}}}, "ground_state": {"method": "r²SCAN", "program": "our DFT code", "energy_above_hull_meV_per_atom": 4, "magnetic_order": "none"}, "notes_on_the_results": {"notes": ["At Pd and Ge, a coarser mesh of k-points may change the gradient by up to a quarter, or by 0.04 × 10²¹ V/m² where it is small."]}, "run_times": {"this_property": ["Our DFT code, r²SCAN single point with electric field gradients, 2 runs (5 atoms): 9 s (2,025 k-points) and 16 s (4,608 k-points) on 4 vCPUs (AMD EPYC)."]}}